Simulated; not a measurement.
{"formula": "Zr2Ir5Al", "space_group": "Pbam", "property": "relaxed structure and formation energy", "method": {"name": "r²SCAN", "program": "our DFT code", "known_error": "On alloys and other crystals with few anions or none in our tests, it missed measured formation enthalpies by 0.05 eV per atom and volumes by 1.5% on average. Its competing phases and elements may have used any of our builds. Put on one zero, their energies agreed within 0.13 meV per atom in nine of ten, but about one magnetic run in fifty ended in another state."}, "notes": ["A learned potential took the relaxation's first steps, and DFT finished it. No distortion of lower symmetry was looked for, except any that an order of spins or orbitals brings, so the crystal may be unstable against one.", "The values with spin–orbit coupling rest on a further run, with no atom moved. All the others leave it out. In our tests on six compounds, our DFT code and VASP differed by 0.01 eV per atom on average in the coupling's effect on the formation energy.", "The hull is built from a list of measured and predicted phases of these elements, in the same method. Most of those were relaxed by a learned potential and then loosely by DFT, which in a few left the potential's cell as it was.", "In our tests the cohesive energies of 22 transition metals missed by 0.4 eV per atom on average, and a compound carries its elements' errors in proportion.", "The states at the Fermi level are averaged over about 0.1 eV.", "A label such as Ir1 counts that element's sites, in the structure's order.", "The formation energy is relative to ω-Zr (lower in r²SCAN than its usual form), fcc Ir and fcc Al.", "Our list of phases has no other structure of this formula, so none was compared."], "values": {"formation_energy_eV_per_atom": -0.933, "energy_above_hull_meV_per_atom": 0, "cohesive_energy_eV_per_atom": 7.26, "band_gap_eV": 0.0, "states_at_fermi_level_per_eV_per_atom": 0.5, "unenhanced_sommerfeld_coefficient_mJ_per_K2_per_mol_of_atoms": 1.17, "density_g_per_cm3": 15.61, "volume_Å3_per_atom": 15.56, "magnetic_order": "none", "formation_energy_with_spin_orbit_eV_per_atom": -0.912, "band_gap_with_spin_orbit_eV": 0.0, "states_at_fermi_level_with_spin_orbit_per_eV_per_atom": 0.51, "dimensions_of_bonding": 3, "is_polar": false, "nearest_neighbours_Å": {"Ir–Al": 2.61, "Zr–Ir": 2.74}, "neighbours": {"Zr": "10 Ir at 2.74 to 2.81 Å and 2 Al at 3.06 Å [cuboctahedron]", "Ir1": "4 Zr at 2.76 Å, 6 Ir (2 at 2.76 and 4 at 2.92 Å) and 2 Al at 2.77 Å [cuboctahedron]", "Ir2": "2 Al at 2.61 Å, 4 Zr at 2.77 to 2.81 Å and 6 Ir (2 at 2.90, 2 at 2.91 and 2 at 2.92 Å)", "Ir3": "4 Zr (2 at 2.74 and 2 at 2.77 Å), 7 Ir at 2.76 to 2.91 Å and 1 Al at 2.78 Å [cuboctahedron]", "Al": "8 Ir (4 at 2.61, 2 at 2.77 and 2 at 2.78 Å) and 4 Zr at 3.06 Å [cuboctahedron]"}, "shortest_distances_of_other_pairs_Å": {"Zr–Zr": 3.71}, "lowest_mixture_of_other_formulas": [{"formula": "ZrIr2", "space_group": "I4_1/amd", "share_of_atoms": 0.562, "formation_energy_eV_per_atom": -0.863, "structure_is_from": "Alexandria"}, {"formula": "ZrIr5Al4", "space_group": "P4/mmm", "share_of_atoms": 0.312, "formation_energy_eV_per_atom": -1.04, "structure_is_from": "Alexandria"}, {"formula": "ZrIr3", "space_group": "Pm-3m", "share_of_atoms": 0.125, "formation_energy_eV_per_atom": -0.802, "structure_is_from": "the Materials Project"}], "energy_above_that_mixture_meV_per_atom": -22}, "structure": {"cell": {"a": 5.548, "b": 11.016, "c": 4.075}, "sites": [["Zr", "4g", 0.1921, 0.1379, 0], ["Ir", "2b", 0, 0, 0.5], ["Ir", "4g", 0.1944, 0.3895, 0], ["Ir", "4h", 0.055, 0.7513, 0.5], ["Al", "2d", 0, 0.5, 0.5]], "relaxed_in": "r²SCAN", "before_relaxation": {"source": "a guess, made by putting other elements into another crystal's structure, and relaxing or resizing it with learned potentials", "space_group": "Pbam", "cell": {"a": 5.56, "b": 11.024, "c": 4.086}, "sites": [["Zr", "4g", 0.1892, 0.1382, 0], ["Ir", "2b", 0, 0, 0.5], ["Ir", "4g", 0.1939, 0.3892, 0], ["Ir", "4h", 0.0598, 0.7505, 0.5], ["Al", "2d", 0, 0.5, 0.5]]}}, "notes_on_the_results": {"notes": ["The relaxed crystal is itself among the listed phases, one built by analogy with a form of Zr₂Rh₅Al.", "No lower state came from starting with parallel spins."]}, "run_times": {"relaxation_and_ground_state": ["The learned potential PET-MAD, first guess at the structure, which DFT may not use (16 atoms): 10 s on 4 vCPUs (AMD EPYC).", "Our DFT code, r²SCAN single point, 2 runs (16 atoms): 11 s (140 k-points, light settings) and 14 s (32 k-points, spin-polarised) on 4 vCPUs (AMD EPYC).", "Our DFT code, r²SCAN single point, 3 runs (16 atoms): from 11 s (140 k-points, spin-polarised, light settings) to 16 s (378 k-points) on 16 vCPUs, summing to 38 s.", "Our DFT code, r²SCAN relaxation, 2 runs (16 atoms): 15 s (378 k-points, 3 steps) and 16 s (168 k-points, 6 steps) on 16 vCPUs (AMD EPYC).", "Our DFT code, r²SCAN single point with band energies (16 atoms, 180 k-points, bands at 170 k-points): 14 s on 16 vCPUs (AMD EPYC).", "Our DFT code, r²SCAN single point with density of states (16 atoms, 108 k-points, 864-point k-mesh for the density of states): 16 s on 16 vCPUs (AMD EPYC).", "Our DFT code, r²SCAN+SOC single point with density of states (16 atoms, 108 k-points, 864-point k-mesh for the density of states): 66 s on 16 vCPUs (AMD EPYC).", "Together these used 46 vCPU-minutes."]}}